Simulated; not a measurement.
{"formula": "Ca3Pt6SiB2", "space_group": "R-3m", "property": "Bader charges", "method": {"name": "r²SCAN, with Bader's analysis of the density", "program": "our DFT code", "known_error": "In our tests on over 100 crystals, our DFT code's and VASP's mean charges of an element differed by 0.01 e in the median, and by about 0.3 e at most, in perchlorates, where our DFT code's match a calculation with all the electrons."}, "notes": ["A Bader charge is not an oxidation state: in a salt it's usually smaller, and in an alloy it also counts how the atoms share the space.", "Our own script averages the atoms' charges, and gives any maximum of the density on a bond between two like atoms of a non-metal or metalloid to those atoms.", "Electrons between the atoms, as in an electride, count as an atom's unless the density has a maximum there.", "The values leave out spin–orbit coupling."], "values": {"mean_charges_e": {"Ca": 1.4, "Pt": -0.84, "Si": 0.18, "B": 0.31}, "mean_basin_volumes_Å3": {"Ca": 12.6, "Pt": 20.9, "Si": 16.2, "B": 6.5}}, "structure": {"cell": {"a": 5.539, "c": 21.751}, "sites": [["Ca", "3a", 0, 0, 0], ["Ca", "6c", 0, 0, 0.1433], ["Pt", "18h", 0.1654, 0.8346, 0.4028], ["Si", "3b", 0, 0, 0.5], ["B", "6c", 0, 0, 0.3303]], "relaxed_in": "r²SCAN", "starting_structure": "a calculated one, made by putting other elements into a structure from the Materials Project or the Crystallography Open Database and relaxing it with the learned potential PET-OMat"}, "ground_state": {"method": "r²SCAN", "program": "our DFT code", "energy_above_hull_meV_per_atom": 47, "magnetic_order": "none"}, "run_times": {"this_property": ["Our DFT code, r²SCAN single point with Bader charges (12 atoms, 500 k-points): 29 s on 4 vCPUs (AMD EPYC)."]}}